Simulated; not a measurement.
{"formula": "Ti4MoBi2", "space_group": "I4/mcm", "property": "relaxed structure and formation energy", "method": {"name": "r²SCAN", "program": "dft", "known_error": "On compounds other than oxides and halides in our tests, it missed measured formation enthalpies by 0.06 eV per atom and volumes by 1.6% on average. Its competing phases and elements may have used any of our builds. Put on one zero, their energies agreed within 0.13 meV per atom in nine of ten, but about one magnetic run in fifty ended in another state."}, "notes": ["A learned potential took the relaxation's first steps, and DFT finished it. No distortion of lower symmetry was looked for, except any that an order of spins or orbitals brings, so the crystal may be unstable against one.", "The hull is built from a list of measured and predicted phases of these elements, in the same method. Most of those were relaxed by a learned potential and then loosely by DFT, which in a few left the potential's cell as it was.", "In our tests the cohesive energies of 22 transition metals missed by 0.4 eV per atom on average, and a compound carries its elements' errors in proportion.", "Without spin–orbit coupling, which lowers free atoms of Tl, Pb, Bi and Po, the cohesive energy is too high.", "The states at the Fermi level are averaged over about 0.1 eV.", "The formation energy is relative to ω-Ti (lower in r²SCAN than its usual form), bcc Mo and rhombohedral Bi.", "Our list of phases has no other structure of this formula, so none was compared.", "r²SCAN can give a metal moments that are too large, or that the real one lacks, and can choose the wrong order."], "structure": {"cell": {"a": 10.692, "c": 5.117}, "sites": [["Ti", "16k", 0.0847, 0.2049, 0], ["Mo", "4a", 0, 0, 0.25], ["Bi", "8h", 0.1415, 0.6415, 0]], "relaxed_in": "r²SCAN", "before_relaxation": {"source": "a guess, made by putting other elements into another crystal's structure, and relaxing or resizing it with learned potentials", "space_group": "I4/mcm", "cell": {"a": 10.631, "c": 5.149}, "sites": [["Ti", "16k", 0.0851, 0.2049, 0], ["Mo", "4a", 0, 0, 0.25], ["Bi", "8h", 0.1401, 0.6401, 0]]}}, "values": {"formation_energy_eV_per_atom": -0.155, "energy_above_hull_meV_per_atom": 74, "cohesive_energy_eV_per_atom": 4.29, "band_gap_eV": 0.0, "states_at_fermi_level_per_eV_per_atom": 0.64, "unenhanced_sommerfeld_coefficient_mJ_per_K2_per_mol_of_atoms": 1.51, "density_g_per_cm3": 8.01, "volume_Å3_per_atom": 20.89, "magnetic_order": "antiferromagnetic", "kind_of_order_is_decided_in_this_method": true, "net_moment_μB_per_formula_unit": 0.0, "formation_energy_with_spin_orbit_eV_per_atom": -0.133, "band_gap_with_spin_orbit_eV": 0.0, "states_at_fermi_level_with_spin_orbit_per_eV_per_atom": 0.52, "dimensions_of_bonding": 3, "is_polar": false, "nearest_neighbours_Å": {"Mo–Mo": 2.56, "Ti–Mo": 2.69, "Ti–Bi": 2.92}, "neighbours": {"Ti": "2 Mo at 2.69 Å, 4 Bi (1 at 2.92, 1 at 3.01 and 2 at 3.10 Å) and 7 Ti at 3.13 to 3.35 Å", "Mo": "2 Mo at 2.56 Å and 8 Ti at 2.69 Å", "Bi": "8 Ti (2 at 2.92, 2 at 3.01 and 4 at 3.10 Å)"}, "shortest_distances_of_other_pairs_Å": {"Bi–Bi": 3.96}, "lowest_mixture_of_other_formulas": [{"formula": "Ti2Bi", "space_group": "I4/mmm", "share_of_atoms": 0.714, "formation_energy_eV_per_atom": -0.248, "structure_is_from": "the Materials Project"}, {"formula": "TiMo4", "space_group": "R-3m", "share_of_atoms": 0.179, "formation_energy_eV_per_atom": -0.137, "structure_is_from": "OQMD"}, {"formula": "Ti5Bi4", "space_group": "I4/m", "share_of_atoms": 0.107, "formation_energy_eV_per_atom": -0.259, "structure_is_from": "Alexandria"}], "energy_above_that_mixture_meV_per_atom": 74}, "notes_on_the_results": {"notes": ["The values with spin–orbit coupling rest on a further run, with no atom moved and the spins started along c. All the others leave it out. In our tests on four compounds of Pb, formation energies lay 0.12 eV per atom below measured enthalpies on average without the coupling, and 0.03 below with it. The coupling's change in the states at the Fermi level is only rough, above all near a band's edge, since its tetrahedra aren't corrected for the bands' curvature.", "The relaxed crystal is itself among the listed phases, one built by analogy with a form of Ti₄CrBi₂."]}, "run_times": {"relaxation_and_ground_state": ["The learned potential PET-MAD, first guess at the structure, which DFT may not use (14 atoms): 11 s on 4 vCPUs (AMD EPYC).", "r²SCAN single point, 3 runs (14 atoms): from 14 s (160 k-points, light settings) to 30 s (160 k-points, spin-polarised, light settings) on 4 vCPUs (AMD EPYC), summing to 60 s.", "r²SCAN single point, 30 runs (spin-polarised): from 14 s to 61 s (both of those: 14 atoms, 160 k-points, light settings) on 16 vCPUs (AMD EPYC), summing to 17 min.", "r²SCAN relaxation, 3 runs (spin-polarised): from 44 s (14 atoms, 160 k-points, 8 steps) to 56 s (28 atoms, 72 k-points, 5 steps) on 16 vCPUs (AMD EPYC), summing to 2.5 min.", "r²SCAN single point, 2 runs (14 atoms, 160 k-points, spin-polarised, light settings): 2.0 to 2.3 min each on 16 vCPUs (AMD EPYC).", "r²SCAN single point with band energies (28 atoms, 160 k-points, bands at 66 k-points, spin-polarised): 87 s on 16 vCPUs (AMD EPYC).", "r²SCAN single point with density of states (28 atoms, 32 k-points, 256-point k-mesh for the density of states, spin-polarised): 39 s on 16 vCPUs (AMD EPYC).", "r²SCAN+SOC single point with density of states (28 atoms, 32 k-points, 256-point k-mesh for the density of states): 2.2 min on 16 vCPUs (AMD EPYC).", "Together these used 7.7 vCPU-hours."]}}